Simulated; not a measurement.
{"formula": "BeZnSn2As4", "space_group": "I-4", "property": "large polarons", "method": {"name": "r²SCAN, by Fröhlich's model and Feynman's solution of it, from the band masses, the Born charges and the vibrations at Γ", "program": "dft", "known_error": "In our tests on six simple semiconductors and halides, the electrons' coupling lay within 20% of the value that follows from measurements in five (listed by Devreese, arXiv:cond-mat/0004497) and was half of it in CuCl (whose measured phonon we took from memory), and holes, edges of d or f bands and compounds of Pb, Bi or Po weren't tested."}, "notes": ["Spin–orbit coupling is left out. Where an edge is made of the levels of Sn or As, other than s levels, it can change that carrier's mass severalfold, and the other values change with the mass.", "Masses are in electron masses, at the polar phonons' energy from each band edge, and α is the Fröhlich coupling. The model leaves out short-range forces, which can trap a carrier whatever its α.", "Here k is in the reciprocal vectors of the cell that is given.", "The remaining notes are on the crystal's structure and ground state.", "With spin–orbit coupling a gap in r²SCAN is usually too narrow, so it needn't be nearer the real one than the gap without."], "caution": "Some of these results are doubtful; see the notes after them.", "values": {"electron_frohlich_coupling": 0.065, "electron_polaron_binding_meV": 1.9, "electron_polaron_mass_m_e": 0.072, "hole_frohlich_coupling": 0.133, "hole_polaron_binding_meV": 3.9, "hole_polaron_mass_m_e": 0.29, "mean_longitudinal_polar_phonon_meV": 29}, "structure": {"cell": {"a": 5.73, "c": 11.554}, "sites": [["Be", "2a", 0, 0, 0], ["Zn", "2c", 0, 0.5, 0.25], ["Sn", "2b", 0, 0, 0.5], ["Sn", "2d", 0, 0.5, 0.75], ["As", "8g", 0.2119, 0.2362, 0.1197]], "relaxed_in": "r²SCAN", "starting_structure": "a calculated one from the Open Quantum Materials Database"}, "ground_state": {"method": "r²SCAN", "program": "dft", "energy_above_hull_meV_per_atom": 5, "magnetic_order": "none"}, "notes_on_the_results": {"notes": ["ε∞ is 12.39 and ε₀ is 14.4, and 1/ε∞ − 1/ε₀, as a mean over directions, is 0.0113. The longitudinal polar modes that screen most lie between 14 and 57 meV. One mean stands for them only roughly.", "Electrons, at Γ: the conductivity mass is 0.071, and α uses ⟨√m⟩² = 0.068. Summed over the polar modes, α is 0.07, and with a mean phonon of 29 meV the length √(ħ/2mω) is 43.7 Å. The polaron is bound by 1.9 meV, and its mass is 0.072. Another valley at the zone-boundary point k = (0.5, 0.5, 0), 0.08 eV further from the gap, is left out.", "Holes, at Γ: the conductivity mass is 0.28, and α uses ⟨√m⟩² = 0.29, over 2 bands. Summed over the polar modes, α is 0.13, and with a mean phonon of 29 meV the length √(ħ/2mω) is 21.4 Å. The polaron is bound by 3.9 meV, and its mass is 0.29. With the band's anisotropy, the coupling adds to the polaron's mass, to first order, as α = 0.17 would in a round band. By direction and band, the masses run from about 0.046 to 2.5 or more, so one mass stands for them only roughly.", "Each band within 0.12 eV of an edge is calculated out to 0.4 Å⁻¹ from it, and interpolated smoothly between the calculated directions. The conductivity mass is from the carriers' mean squared speed in those bands, by Boltzmann's weights. Their kT is set to two fifths of the phonons' energy, so that a parabolic band's current would be carried at that energy.", "For the coupling and the range of masses, a band is taken as a parabola in each direction, which understates α and the polaron's mass where it flattens further out. Where it doesn't reach the phonons' energy, the parabola is fitted where it comes nearest to that, and is rough. In the coupling, a split-off band counts by its Boltzmann factor at 300 K, or is left out if it's over 0.04 eV away and flat in some direction. A polaron's mass is the conductivity mass times the factor that Feynman's whole solution gives for the ellipsoid that best fits its band.", "With so narrow a calculated gap, ε∞ and a light band's mass can be far off, and the polarons' values with them.", "The remaining notes are on the crystal's structure and ground state.", "At its size, the gap in r²SCAN is typically 20 to 40% too narrow, by our tests, and can be under half the real one."]}, "run_times": {"this_property": ["r²SCAN DFPT Γ-point phonons, permittivity and Born charges with their ground state (8 atoms, 200 k-points, further k-points of its own for the field's response): 5.3 min on 4 vCPUs (Intel Xeon 6975P-C).", "r²SCAN single point with band energies, 5 runs (8 atoms, 128 k-points): from 9 s (bands at 5 k-points) to 47 s (bands at 169 k-points) on 4 vCPUs, summing to 96 s.", "Together these used 28 vCPU-minutes."]}}